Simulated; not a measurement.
{"film": "Co", "face": "Co(0001)", "precursor": "Co(Me-amd)2", "co_reactants": ["chd"], "abbreviations": {"HMe-amd": "N,N'-dimethylacetamidine, C4H10N2", "Me-amd": "N,N'-dimethylacetamidinate, C4H9N2", "chd": "1,3-cyclohexadiene, C6H8"}, "about": "A calculated cycle of thermal atomic layer deposition (ALD), in growth on one face of the film itself, so it says nothing of nucleation on another material. Its values are calculated, and use a measurement only where they say so. The precursor and the process may never have been tried, and volatility wasn't calculated. * marks an adsorbed species, (g) a gas and (s) a solid. Formulas show which atoms are joined, and no multiple bonds.", "caveat": "In rev-vdW-DF2's tests of this slab with Cl, CO and an adatom, a finer k-mesh than the energies' moved an energy of adsorption by up to 0.02 eV (1.2%), a wider cell (where the site was the same) by 0.01 eV (0.7%), and more held layers by 0.02 eV (0.9%), where the percentages are of those energies' mean size. r²SCAN+rVV10 makes the clean slab a stronger magnet than rev-vdW-DF2 does (1.80 μB an atom against 1.67), and can stand apart on it: counted from CH₄ and H₂, it puts a C atom 0.67 eV higher, against at most 0.13 on the pure metals without spin.", "series": ["Thermal ALD on Co(0001) with chd, in which the metal's precursor changes", "Thermal ALD on Co(0001) from Co(Me-amd)2, in which the co-reactant changes", "Thermal ALD from Co(Me-amd)2 and chd, in which the film or its face changes"], "conditions": "Co(Me-amd)2 at 10 Pa for 2 s, then chd at 100 Pa for 10 s, each followed by 5 s in vacuum.", "method": {"slab": "The slab was cut from the crystal at rev-vdW-DF2's lattice (a = 2.478, c = 4.003 Å), and is 6.0 Å thick, with its lowest 50% of atoms held. It's a magnet in rev-vdW-DF2, with up to 1.7 μB on an atom, and the learned potentials that proposed its structures take no spin.", "dft": "Plane-wave PAW DFT in our DFT code. Each adsorbed fragment and each step was calculated alone on a slab about 11 to 14 Å wide. Learned potentials proposed poses and paths, and rev-vdW-DF2 gave the structures and the adsorbates' harmonic vibrations. r²SCAN+rVV10, optB88-vdW and RPBE are single points on those. optB88-vdW is close kin to rev-vdW-DF2, so their agreement shows little. RPBE has no dispersion, and can leave a molecule unbound on those structures, which acts as a false barrier to its landing, so its kinetics means little for bulky precursors.", "network": "The steps were listed by rule: the loss of each ligand, the scissions of small fragments, chosen transfers of H and of ligands, and the ways to volatile products. A step outside that list may be faster. A metal complex or silane that any of our cycles doses is taken only in the pose in which it lands, even where a step makes it on the face. Some have a form that is lower by 0.2 to about 2 eV, so such a step can be far too slow. A larger ligand breaks down only by the one or two routes that a rough search with the learned potential PET-MAD found easiest, and takes H in one order. That choice matters: for one Ru precursor, adding other cycles' carbon fragments cut the growth 7 to 600 times, and the precursor's own deposition thousands of times.", "rates": "Harmonic transition-state theory, on the adsorbates' own modes less a saddle's lowest, with those under 50 cm⁻¹ raised to that, and ideal gases with their full entropy. There's no tunnelling, and equivalent paths count once. Diffusion and a molecule's landing in its adsorbed state are assumed to have no barrier. An atom joins or leaves a solid, with no barrier, as a bare adatom. On a flat face a lone one usually lies well above the solid, so the last ligand may leave more easily at a real step or island. A metal atom can also do so with one of the face's O, as at a kink, and in a further run with one halogen. Either can give etching, which may or may not be real. Where DFT's layers of a compound film's own elements, or of Al or Zn, gather into islands, atoms also pass straight between those and the solids, which can speed etching as well as growth, though a step's values are a lone adatom's. Other atoms first have to leave theirs.", "simulation": "Our own mean-field rate equations, with 15 sites a nm² and nothing fitted to measurements, ran from the clean face for up to 100 cycles. Residues can go on building up for thousands, so even a growth that isn't marked as still changing may later fall, or stop. By-products never return, one with a metal, Si or B but no C or H leaves no faster than its vapour pressure in that functional allows (where it isn't also a reactant, and the calculated solids and 100 Pa of O2 can make it up; RPBE's is often many powers of ten above the others', and can give false etching), and the face keeps its structure. In a cycle, residues stay on top and block the face, and a solid that their chemical potentials favour is only noted. The precursor was also run by itself, on the steps that all its cycles on this face share, and once more with its metal's carbides, nitrides, oxides and phosphides free to grow and one atomic layer of the film within reach. Any carbon of its own can also become graphite, with no barrier, in a third such run, and in no other. In those three its own O, and its N except on a nitride, are crowded as its other fragments are. No other solid has a surface of its own, so the model can miss the growth of an oxide that ends a real window. The cycles ended sooner only where they repeated exactly, or were very slow to integrate. Any others are marked as still changing if their deposit varied by over 5% plus 0.005 atoms a nm² in the last 30, unless they swing. A swing's mean can depend on the time steps. Bare foreign adatoms that are under 1e-20 a site name no solid, unless the face also holds islands of them, or bare carbon chains.", "crowding": "A fragment's binding weakens as in DFT's layers of it, or of one with the same two or more atoms other than H, and steeply beyond the densest, which a small cell can make too sharp for a large ligand. Any other, and NH3, is raised by the layer's spreading pressure times its van der Waals footprint, and if it's volatile by at most its binding. Any attraction in DFT's layers is left out, unless single atoms gather into islands. A gas with a calculated vapour pressure counts as volatile above 1e-4 Pa, a sharp switch that can itself start or stop the growth. Only this cycle's own layers lend their curves, so another cycle on this face may crowd the same fragment differently. A molecule that may lie on top of the layer takes almost no room, so one that evaporates slowly can pile up past a layer. A metal complex's saddle is raised as its reactants are, and any other by the mean of its two sides. There are no hydrogen bonds between unlike species, so NH3 and H2O are hindered too much. In 5678 of our rev-vdW-DF2 calculations of a fragment or a saddle in a layer of another, made after this rule was chosen, the mean rise was 0.52 eV, and 0.80 eV by this rule, whose mean error was 0.50 eV (77% of the rises' mean size). 40% of those layers were of O, CO, Cl or F, and 75% on pure metals. A full layer can jam, since a step's products need their whole size in it, which can give a false lack of growth. Growth can be very sensitive to those sizes: making one residue 7% smaller cut one cycle's a hundredfold, and giving fragments that differ only in H their own sizes, in place of one, moved some onsets by over 200 K, in several functionals alike. The model also assumes that H crowds only H, that bare metal atoms crowd only each other, that a co-reactant's own O, N, halogen, Si, B, Al or Zn species crowd only each other (but for O beside a halide or oxide precursor), and that all the rest crowd each other. In DFT's layers those groups do crowd each other. The assumption stands in for a real layer's defects and for reactions on top of it, so the groups' amounts can add up to more than a real face holds. One further run has a single group. Where a layer was calculated in two cells, and its lone fragment binds more strongly in the wider one than in the narrower, that gain is left out, as is any smaller repulsion."}, "checks_against_measurements": ["This model missed our pass mark against published processes (70% of each outcome right, and temperatures within 50 K, better than guessing their median and 75% in order). So did an earlier version, whose cases guided its changes. It ran at its own doses, on flat faces, and is fitted to no case, but wasn't built blind to any. Growth counted, self-limited or not, at any temperature that the paper tried, unless one foreign solid stayed favoured. The figures are rev-vdW-DF2's. Its new cases are too few for a pass. Of 6 processes that grew the metal, it grew it in 3, but all of those are just old cases with one more dose. In 6 that grew an oxide or a nitride, it grew no metal, but nothing else either. For 7 precursors, its temperatures of decomposition were a mean 219 K from the published ones (42% of the absolute temperature; +162 K with its sign), or 120 K (23%; +40 K) if their carbon can become graphite, against 85 K for guessing their median. Many of the published ones are only upper bounds, and one is disputed. On the old cases, which are no test of the changes, it grew the metal in 19 of the 24 that did (RPBE in 4, and rev-vdW-DF2 in 2 if every adsorbate crowds every other), and wrongly in 3 of the 11 that didn't. It was off by 78 K (16%; +58 K) in 18 lowest reported temperatures of growth, against 47 K for guessing, and by 267 K (50%; +255 K) in 8 of decomposition, or 126 K (24%; +37 K) with graphite, against 86 K. Temperatures outside 50 to 650 °C count as those ends, and without graphite 9 of the 15 precursors didn't decompose below 650 °C. Most of the processes that grew the metal burn the ligands of Ru, Rh or Ir, and none confirms the model's growth from a chloride, or of a silicide or an aluminide.", "The model also missed our pass mark on published processes for Co, Cu, Ni, Pt, W and four nitrides, with no silicide or aluminide among them. They were listed beforehand, but the model was then changed after runs on closely related cycles, and a few weren't calculated. In rev-vdW-DF2 it grew the metal in 13 of 15 that did (7 if every adsorbate crowds every other, and 4 in RPBE), though two of those were only a Cu precursor's own decomposition. The count stayed at 13 until more of nitrogen's steps were added, which made it 14, but that came after these results had been seen, so the gain is no test. It grew the metal in just 2 of 12 more that had been set aside as poorer tests. It grew a conducting nitride in 2 of 10 that did, and only from 450 °C. Of 28 that gave an oxide, another nitride or nothing, it wrongly grew the conductor in 11 (4 with that crowding), and nothing in 14. With O₂ or O₃ as the only co-reactant, all 12 processes of Co, Cu, Ni and W really gave oxides, but it gave the metal in 7. It was off by a mean 122 K (23% of the absolute temperature; +89 K with its sign) in 11 lowest reported temperatures of growth, most of all on the nitrides, against 79 K for guessing their median. In 11 temperatures of decomposition, many only bounds and none on Cu or Ni, it was off by 264 K (51%; +264 K), or 135 K (26%; +84 K) with graphite, against 66 K. Those figures count as 650 °C the 2 that didn't grow below that, and the 7 that didn't decompose (1 with graphite).", "Against the tabulated enthalpies of 26 whole reactions of 12 precursors (halides, carbonyls and RuO₄), for each molecule of precursor, the mean absolute error was 1.57 eV (47% of the mean size) in rev-vdW-DF2, 1.59 (47%) in r²SCAN+rVV10, 1.94 (57%) in optB88-vdW and 1.76 (52%) in RPBE. Every one was too far uphill in every method, so the methods' spread doesn't show this error. VASP repeated three of them in all but RPBE, and was a further 0.05 to 0.36 eV uphill (2% to 13% of the error). In rev-vdW-DF2, 93 differences between them of over 0.3 eV (5.1 on average) were 15% off, and 95% had the right sign. So rev-vdW-DF2 missed our pass mark (0.5 eV and 15%). For 3 that burn two precursors' ligands, the mean absolute error was 5.53 eV (8.9% of the mean size) in rev-vdW-DF2, 4.46 (7.1%) in r²SCAN+rVV10, 5.67 (9.1%) in optB88-vdW and 4.88 (7.8%) in RPBE. So rev-vdW-DF2 missed our pass mark (the same).", "Against 15 barriers of small molecules on Ru, Rh, Ir and NiAl, derived from measurements (three are those of functionals that match molecular beams, one of them RPBE), the mean absolute error was 0.41 eV (46% of the mean size) in rev-vdW-DF2, 0.50 (55%) in r²SCAN+rVV10, 0.35 (39%) in optB88-vdW and 0.16 (18%) in RPBE. On average rev-vdW-DF2 put the 7 from the gas 0.56 eV (77%) too low, the 5 splittings on the surface 0.29 eV (31%) too low and the 3 recombinations 0.28 eV (22%) too high. In rev-vdW-DF2, 29 differences between them of over 0.2 eV (0.87 on average) were 58% off, and 86% had the right sign. So rev-vdW-DF2 missed our pass mark (0.2 eV and 25%, with differences under 50% off and 85% right in sign). RPBE met it. Trends between faces are barely tested. No measured case had a halogen, a precursor or a large ligand, or was on Mo or a silicide.", "Against 9 binding energies of H, O and small molecules on Ru, Rh and Ir, derived from measurements, the mean absolute error was 0.33 eV (29% of the mean size) in rev-vdW-DF2, 0.49 (43%) in r²SCAN+rVV10, 0.33 (29%) in optB88-vdW and 0.29 (25%) in RPBE. In rev-vdW-DF2, all of them were too strong. RPBE's error is mostly that of NH₃ and two alkanes, which it binds too weakly or not at all. In rev-vdW-DF2, 7 differences between them of over 0.2 eV (0.61 on average) were 25% off, and 100% had the right sign. So rev-vdW-DF2 missed our pass mark (0.2 eV and 25%, with differences under 50% off and 85% right in sign). Trends between faces are barely tested. No measured case had a halogen, a precursor or a large ligand, or was on Mo or a compound."], "this_network": {"fragments": 79, "steps": {"with a saddle": 111, "left out for want of a value": 1}, "layers": 12, "left_out": ["CH3NH2* → CH3* + NH2*"]}, "how_steps_are_given": "Each functional's list is the reaction energy and the barrier (electronic, in eV), and log10 of the rate constant per second at 200, 300 and 400 °C. All are for the bare face, and count from reactants that lie apart, so crowding changes them. A rate is the constant times each reactant's coverage, and a landing's is for one site at its dose's pressure. The bonds and the prefactor are rev-vdW-DF2's, and the prefactor goes with the electronic barrier at 300 °C. The lists of fastest steps rank only scissions, chosen transfers and desorption, and not additions or most other reverse steps, which may be faster.", "cycle": {"simulation": "rev-vdW-DF2's at 400 °C", "outcome": "no growth of Co, with solid C favoured", "route": "A closed route for one unit of film, which doesn't run at any useful rate. It's pieced together from the commonest steps in any of that simulation's cycles, with a preference for taking up a co-reactant and for ordinary by-products.", "net": {"reaction": "Co(Me-amd)2(g) + 3/2 chd(g) → Co(s) + 13/2 C2H4(g) + 4 HCN(g)", "electronic energy, and free energy at 200, 300 and 400 °C with each gas at 1 bar, in eV": {"rev-vdW-DF2": [7.68, 0.91, -0.34, -1.59], "r²SCAN+rVV10": [8.41, 1.64, 0.39, -0.86], "optB88-vdW": [7.32, 0.54, -0.71, -1.95], "RPBE": [5.43, -1.34, -2.59, -3.83]}, "agreement": "The functionals disagree on the sign at 300 °C, where they differ by up to 2.98 eV, or 296% of its mean size.", "by_other_methods": {"about": "Enthalpy at 298 K, partly from measurement. The gases and the solid's free atoms are in each method, in Gaussians, with rev-vdW-DF2's vibrations. The atoms condense by their elements' measured enthalpies of sublimation (CRC Handbook, 2000), and a compound forms from its elements in rev-vdW-DF2. It has no spin–orbit coupling, whose lowering of a heavy atom would put deposition further downhill. No rate or simulation uses it. Against the tabulated enthalpies of 12 reductions of gaseous halides and oxides by H₂, the mean absolute error was 0.46 eV (20% of the mean size) in ωB97M-V, 0.55 (23%) in ωB97M(2) and 0.35 (15%) in CCSD(T). So ωB97M-V missed our pass mark (0.5 eV and 15%). On the 26 reactions by which the slabs' methods were checked, the mean absolute error was 0.72 eV (21% of the mean size) in ωB97M-V, 0.85 (25%) in ωB97M(2) and 0.32 (9.4%) in CCSD(T). On the 3 that burn ligands, the mean absolute error was 1.68 eV (2.7% of the mean size) in ωB97M-V, 1.68 (2.7%) in ωB97M(2) and 0.32 (2.1%) in CCSD(T) (on the 1 that gave a value). No scored case had Rh or Ir. The double hybrid ωB97M(2) can break down on Ni and Co complexes: it gives 4.0 eV for Ni(CO)4 → Ni + 4 CO, over twice CCSD(T)'s 1.9. No scored case had Co.", "enthalpy_at_25_°C_eV": {"ωB97M-V": 6.17, "ωB97M(2)": 6.15}}}, "doses": [{"dose": "Co(Me-amd)2", "sum": "Co(Me-amd)2(g) + 11/2 CCHCC* + 13/2 C* → Co(s) + 13/2 CHCCHCHC* + 4 HCN(g)", "steps": [{"step": "Co(Me-amd)2(g) → Co(Me-amd)2*", "rev-vdW-DF2": [-3.46, 0.0, 3.7, 3.7, 3.7], "r²SCAN+rVV10": [-3.56, 0.0, 3.7, 3.7, 3.7], "optB88-vdW": [-3.42, 0.0, 3.7, 3.7, 3.7], "RPBE": [0.11, 0.11, -9.7, -9.4, -9.1]}, {"step": "Co(Me-amd)2* → Co(CH3NC(CH3)NCH2)(Me-amd)* + H*", "rev-vdW-DF2": [-0.06, 0.66, 7.4, 8.3, 9.0], "r²SCAN+rVV10": [0.13, 0.83, 5.5, 6.8, 7.7], "optB88-vdW": [0.06, 0.78, 6.1, 7.3, 8.1], "RPBE": [0.32, 1.0, 3.8, 5.4, 6.5], "bonds_at_the_saddle": "C–H 1.49 Å", "log10_prefactor": 14.2}, {"step": "Co(CH3NC(CH3)NCH2)(Me-amd)* → Co(Me-amd)* + CH3NC(CH3)NCH2*", "rev-vdW-DF2": [0.12, 0.94, 4.4, 6.2, 7.4], "r²SCAN+rVV10": [-0.26, 0.5, 9.1, 10.0, 10.7], "optB88-vdW": [0.0, 0.89, 4.9, 6.6, 7.7], "RPBE": [-0.83, 0.72, 6.8, 8.1, 9.1], "bonds_at_the_saddle": "Co–N 3.36 Å", "log10_prefactor": 14.4}, {"step": "Co(Me-amd)* → Co* + Me-amd*", "rev-vdW-DF2": [0.01, 0.22, 10.8, 11.1, 11.4], "r²SCAN+rVV10": [-0.04, 0.31, 9.8, 10.4, 10.8], "optB88-vdW": [0.03, 0.2, 11.0, 11.3, 11.6], "RPBE": [0.01, 0.17, 11.2, 11.5, 11.7], "bonds_at_the_saddle": "Co–N 2.85 Å", "log10_prefactor": 13.1}, {"step": "Me-amd* → CH3NC(CH3)NCH2* + H*", "rev-vdW-DF2": [-0.08, 0.61, 8.0, 8.9, 9.5], "r²SCAN+rVV10": [0.13, 0.75, 6.4, 7.6, 8.4], "optB88-vdW": [-0.01, 0.71, 6.9, 8.0, 8.8], "RPBE": [0.08, 0.76, 6.4, 7.5, 8.4], "bonds_at_the_saddle": "C–H 1.53 Å", "log10_prefactor": 14.2}, {"step": "CH3NC(CH3)NCH2* → CH3NC(CH3)NCH* + H*", "times": "2", "rev-vdW-DF2": [-0.24, 0.3, 11.1, 11.5, 11.8], "r²SCAN+rVV10": [-0.26, 0.26, 11.6, 11.9, 12.1], "optB88-vdW": [-0.15, 0.42, 9.9, 10.5, 10.9], "RPBE": [-0.13, 0.43, 9.8, 10.4, 10.8], "bonds_at_the_saddle": "C–H 1.58 Å", "log10_prefactor": 14.2}, {"step": "CH3NC(CH3)NCH* → CH3NC(CH3)NC* + H*", "times": "2", "rev-vdW-DF2": [-0.18, 1.0, 3.0, 4.6, 5.7], "r²SCAN+rVV10": [-0.09, 1.31, -0.3, 1.9, 3.4], "optB88-vdW": [-0.19, 1.11, 1.9, 3.7, 4.9], "RPBE": [-0.34, 1.42, -1.4, 0.9, 2.6], "bonds_at_the_saddle": "C–H 1.62 Å", "log10_prefactor": 13.4}, {"step": "CH3NC(CH3)NC* → CH2NC(CH3)NC* + H*", "times": "2", "rev-vdW-DF2": [0.01, 0.74, 5.8, 7.0, 7.8], "r²SCAN+rVV10": [-0.23, 0.78, 5.4, 6.6, 7.5], "optB88-vdW": [0.17, 0.86, 4.5, 5.9, 6.8], "RPBE": [0.43, 0.99, 3.1, 4.7, 5.8], "bonds_at_the_saddle": "C–H 1.54 Å", "log10_prefactor": 13.5}, {"step": "CH2NC(CH3)NC* → CHNC(CH3)NC* + H*", "times": "2", "rev-vdW-DF2": [-0.24, 0.38, 10.2, 10.7, 11.1], "r²SCAN+rVV10": [0.02, 0.54, 8.5, 9.3, 9.9], "optB88-vdW": [-0.21, 0.42, 9.7, 10.3, 10.8], "RPBE": [-0.25, 0.46, 9.3, 10.0, 10.5], "bonds_at_the_saddle": "C–H 1.59 Å", "log10_prefactor": 14.0}, {"step": "CHNC(CH3)NC* → CNC(CH3)NC* + H*", "times": "2", "rev-vdW-DF2": [-0.55, 0.23, 12.5, 12.8, 13.0], "r²SCAN+rVV10": [-0.6, 0.12, 13.0, 13.1, 13.1], "optB88-vdW": [-0.53, 0.27, 12.1, 12.4, 12.7], "RPBE": [-0.7, 0.07, 13.0, 13.1, 13.1], "bonds_at_the_saddle": "C–H 1.39 Å", "log10_prefactor": 14.8}, {"step": "CNC(CH3)NC* → CNC(CH2)NC* + H*", "times": "2", "rev-vdW-DF2": [0.61, 1.38, -1.5, 0.8, 2.4], "r²SCAN+rVV10": [0.6, 1.53, -3.1, -0.5, 1.3], "optB88-vdW": [0.64, 1.55, -3.3, -0.7, 1.1], "RPBE": [0.74, 2.1, -9.2, -5.5, -3.0], "bonds_at_the_saddle": "C–H 1.53 Å", "log10_prefactor": 13.0}, {"step": "CNC(CH2)NC* → CH2CNC* + CN*", "times": "2", "rev-vdW-DF2": [0.28, 1.16, 0.7, 2.7, 4.1], "r²SCAN+rVV10": [0.17, 1.3, -0.8, 1.5, 3.1], "optB88-vdW": [0.38, 1.28, -0.6, 1.7, 3.2], "RPBE": [0.86, 1.76, -5.8, -2.6, -0.4], "bonds_at_the_saddle": "N–C 1.98 Å", "log10_prefactor": 12.9}, {"step": "CH2CNC* → CH2C* + CN*", "times": "2", "rev-vdW-DF2": [-0.82, 0.32, 10.4, 11.0, 11.4], "r²SCAN+rVV10": [-1.02, 0.19, 11.8, 12.2, 12.4], "optB88-vdW": [-0.85, 0.3, 10.6, 11.2, 11.6], "RPBE": [-0.83, 0.27, 11.0, 11.5, 11.8], "bonds_at_the_saddle": "N–C 1.78 Å", "log10_prefactor": 13.9}, {"step": "CH2C* → CHC* + H*", "times": "2", "rev-vdW-DF2": [-0.21, 0.66, 7.3, 8.3, 8.9], "r²SCAN+rVV10": [-0.42, 0.54, 8.5, 9.3, 9.8], "optB88-vdW": [-0.1, 0.79, 5.9, 7.1, 8.0], "RPBE": [-0.03, 0.85, 5.3, 6.6, 7.5], "bonds_at_the_saddle": "C–H 1.37 Å", "log10_prefactor": 14.0}, {"step": "CHC* → C2* + H*", "rev-vdW-DF2": [0.48, 1.22, 1.7, 3.8, 5.3], "r²SCAN+rVV10": [0.34, 1.28, 1.1, 3.3, 4.9], "optB88-vdW": [0.49, 1.25, 1.4, 3.5, 5.1], "RPBE": [0.53, 1.31, 0.8, 3.1, 4.7], "bonds_at_the_saddle": "C–H 1.69 Å", "log10_prefactor": 14.6}, {"step": "CHC* + C2* → CCHCC*", "rev-vdW-DF2": [-0.23, 0.95, 2.9, 4.7, 5.9], "r²SCAN+rVV10": [-0.07, 1.1, 1.3, 3.3, 4.8], "optB88-vdW": [-0.24, 0.97, 2.7, 4.5, 5.8], "RPBE": [-0.28, 0.98, 2.6, 4.4, 5.7], "bonds_at_the_saddle": "C–C 1.99 Å", "log10_prefactor": 13.0}, {"step": "CCHCC* + H* → CCHCHC*", "times": "13/2", "rev-vdW-DF2": [-0.38, 0.96, 2.7, 4.5, 5.8], "r²SCAN+rVV10": [0.0, 1.19, 0.2, 2.5, 4.0], "optB88-vdW": [-0.45, 0.98, 2.5, 4.4, 5.6], "RPBE": [-0.44, 0.99, 2.4, 4.3, 5.6], "bonds_at_the_saddle": "C–H 1.40 Å", "log10_prefactor": 13.0}, {"step": "CN* + H* → HCN*", "times": "4", "rev-vdW-DF2": [-0.03, 0.89, 4.2, 5.9, 7.0], "r²SCAN+rVV10": [0.04, 1.07, 2.4, 4.3, 5.7], "optB88-vdW": [-0.03, 0.91, 4.0, 5.7, 6.9], "RPBE": [-0.04, 0.91, 4.0, 5.7, 6.9], "bonds_at_the_saddle": "C–H 1.60 Å", "log10_prefactor": 13.7}, {"step": "HCN* → HCN(g)", "times": "4", "rev-vdW-DF2": [1.91, 1.91, -3.1, 0.4, 2.8], "r²SCAN+rVV10": [2.08, 2.08, -4.9, -1.1, 1.5], "optB88-vdW": [1.76, 1.76, -1.4, 1.7, 3.9], "RPBE": [1.01, 1.01, 6.5, 8.3, 9.5], "log10_prefactor": 17.2}, {"step": "C* + H* → CH*", "times": "13/2", "rev-vdW-DF2": [-0.28, 0.75, 5.6, 7.0, 8.0], "r²SCAN+rVV10": [-0.4, 0.82, 4.9, 6.4, 7.5], "optB88-vdW": [-0.33, 0.76, 5.5, 7.0, 8.0], "RPBE": [-0.44, 0.75, 5.6, 7.0, 8.0], "bonds_at_the_saddle": "C–H 1.66 Å", "log10_prefactor": 13.7}, {"step": "CCHCHC* + CH* → CHCCHCHC*", "times": "13/2", "rev-vdW-DF2": [-0.38, 0.74, 5.2, 6.6, 7.6], "r²SCAN+rVV10": [-0.91, 0.48, 7.9, 8.9, 9.5], "optB88-vdW": [-0.42, 0.77, 4.9, 6.4, 7.4], "RPBE": [-0.63, 0.7, 5.6, 6.9, 7.9], "bonds_at_the_saddle": "C–C 1.89 Å", "log10_prefactor": 13.1}, {"step": "Co* → Co(s)", "reaction_energy_eV": {"rev-vdW-DF2": -1.03, "r²SCAN+rVV10": -0.95, "optB88-vdW": -0.98, "RPBE": -0.94}}]}, {"dose": "chd", "sum": "3/2 chd(g) + 13/2 CHCCHCHC* → 13/2 C2H4(g) + 11/2 CCHCC* + 13/2 C*", "steps": [{"step": "chd(g) → chd*", "times": "3/2", "rev-vdW-DF2": [-1.77, 0.0, 5.0, 4.9, 4.9], "r²SCAN+rVV10": [-1.9, 0.0, 5.0, 4.9, 4.9], "optB88-vdW": [-1.6, 0.0, 5.0, 4.9, 4.9], "RPBE": [0.02, 0.02, -0.1, 0.0, 0.1]}, {"step": "chd* → cyclo[CCHCH2CH2CHCH]* + H*", "times": "3/2", "rev-vdW-DF2": [0.2, 0.65, 7.7, 8.7, 9.4], "r²SCAN+rVV10": [0.28, 0.76, 6.4, 7.7, 8.5], "optB88-vdW": [0.22, 0.69, 7.2, 8.3, 9.1], "RPBE": [0.22, 0.68, 7.3, 8.4, 9.1], "bonds_at_the_saddle": "C–H 1.70 Å", "log10_prefactor": 14.4}, {"step": "cyclo[CCHCH2CH2CHCH]* → cyclo[CCHCH2CHCHCH]* + H*", "times": "3/2", "rev-vdW-DF2": [-0.29, 0.26, 11.3, 11.5, 11.7], "r²SCAN+rVV10": [-0.34, 0.33, 10.6, 11.0, 11.3], "optB88-vdW": [-0.22, 0.36, 10.2, 10.7, 11.0], "RPBE": [-0.1, 0.45, 9.3, 9.9, 10.4], "bonds_at_the_saddle": "C–H 1.47 Å", "log10_prefactor": 13.9}, {"step": "cyclo[CCHCH2CHCHCH]* → cyclo[CCHCHCHCHCH]* + H*", "times": "3/2", "rev-vdW-DF2": [-0.47, 0.62, 8.0, 8.9, 9.5], "r²SCAN+rVV10": [-0.63, 0.58, 8.4, 9.3, 9.9], "optB88-vdW": [-0.43, 0.76, 6.5, 7.7, 8.5], "RPBE": [-0.34, 0.82, 5.8, 7.1, 8.1], "bonds_at_the_saddle": "C–H 1.41 Å", "log10_prefactor": 14.4}, {"step": "cyclo[CCHCHCHCHCH]* → CHCHCHCHCHC*", "times": "3/2", "rev-vdW-DF2": [-0.07, 0.7, 5.7, 6.9, 7.8], "r²SCAN+rVV10": [0.34, 0.86, 4.0, 5.5, 6.6], "optB88-vdW": [0.0, 0.74, 5.3, 6.6, 7.5], "RPBE": [0.1, 0.76, 5.0, 6.4, 7.3], "bonds_at_the_saddle": "C–C 1.88 Å", "log10_prefactor": 13.1}, {"step": "CHCHCHCHCHC* → CHCHCCHCHC* + H*", "times": "3/2", "rev-vdW-DF2": [0.05, 0.72, 7.4, 8.5, 9.3], "r²SCAN+rVV10": [0.03, 0.75, 7.1, 8.2, 9.1], "optB88-vdW": [0.13, 0.76, 6.9, 8.1, 9.0], "RPBE": [0.15, 0.78, 6.8, 8.0, 8.9], "bonds_at_the_saddle": "C–H 1.57 Å", "log10_prefactor": 14.8}, {"step": "CHCHCCHCHC* → CCHCHC* + C2H2*", "times": "3/2", "rev-vdW-DF2": [-0.23, 0.8, 4.8, 6.3, 7.3], "r²SCAN+rVV10": [-0.18, 0.93, 3.5, 5.2, 6.4], "optB88-vdW": [-0.21, 0.81, 4.7, 6.2, 7.2], "RPBE": [-0.24, 0.87, 4.1, 5.6, 6.8], "bonds_at_the_saddle": "C–C 2.35 Å", "log10_prefactor": 13.3}, {"step": "CHCCHCHC* → CCHCHC* + CH*", "times": "13/2", "rev-vdW-DF2": [0.38, 1.11, 1.6, 3.6, 5.0], "r²SCAN+rVV10": [0.91, 1.39, -1.3, 1.2, 3.0], "optB88-vdW": [0.42, 1.18, 0.9, 3.0, 4.5], "RPBE": [0.63, 1.33, -0.7, 1.7, 3.4], "bonds_at_the_saddle": "C–C 1.89 Å", "log10_prefactor": 13.4}, {"step": "CCHCHC* → CCHCC* + H*", "times": "8", "rev-vdW-DF2": [0.38, 1.34, 0.2, 2.5, 4.1], "r²SCAN+rVV10": [0.0, 1.19, 1.8, 3.8, 5.2], "optB88-vdW": [0.45, 1.43, -0.7, 1.8, 3.5], "RPBE": [0.44, 1.43, -0.7, 1.7, 3.4], "bonds_at_the_saddle": "C–H 1.40 Å", "log10_prefactor": 14.3}, {"step": "CCHCC* → CHC* + C2*", "times": "5/2", "rev-vdW-DF2": [0.23, 1.18, 1.1, 3.3, 4.8], "r²SCAN+rVV10": [0.07, 1.17, 1.2, 3.4, 4.9], "optB88-vdW": [0.24, 1.2, 0.9, 3.1, 4.6], "RPBE": [0.28, 1.25, 0.4, 2.7, 4.3], "bonds_at_the_saddle": "C–C 1.99 Å", "log10_prefactor": 13.7}, {"step": "C2* → 2 C*", "times": "5/2", "rev-vdW-DF2": [0.29, 1.45, -2.0, 0.7, 2.5], "r²SCAN+rVV10": [1.29, 2.15, -9.4, -5.5, -2.7], "optB88-vdW": [0.31, 1.49, -2.4, 0.3, 2.2], "RPBE": [0.58, 1.64, -4.0, -1.0, 1.1], "bonds_at_the_saddle": "C–C 1.90 Å", "log10_prefactor": 13.4}, {"step": "CH* → C* + H*", "times": "3/2", "rev-vdW-DF2": [0.28, 1.03, 3.3, 5.1, 6.3], "r²SCAN+rVV10": [0.4, 1.22, 1.3, 3.4, 4.9], "optB88-vdW": [0.33, 1.09, 2.7, 4.5, 5.9], "RPBE": [0.44, 1.2, 1.6, 3.6, 5.1], "bonds_at_the_saddle": "C–H 1.66 Å", "log10_prefactor": 14.2}, {"step": "CHC* + H* → CH2C*", "times": "5/2", "rev-vdW-DF2": [0.21, 0.86, 4.0, 5.7, 6.8], "r²SCAN+rVV10": [0.42, 0.95, 3.1, 4.8, 6.1], "optB88-vdW": [0.1, 0.89, 3.8, 5.5, 6.6], "RPBE": [0.03, 0.87, 3.9, 5.6, 6.7], "bonds_at_the_saddle": "C–H 1.37 Å", "log10_prefactor": 13.2}, {"step": "CH2C* + H* → CH2CH*", "times": "5/2", "rev-vdW-DF2": [0.31, 0.54, 7.5, 8.5, 9.2], "r²SCAN+rVV10": [0.21, 0.62, 6.6, 7.8, 8.6], "optB88-vdW": [0.3, 0.56, 7.3, 8.3, 9.1], "RPBE": [0.27, 0.56, 7.3, 8.4, 9.1], "bonds_at_the_saddle": "C–H 1.60 Å", "log10_prefactor": 13.3}, {"step": "2 CH* → C2H2*", "times": "5/2", "rev-vdW-DF2": [-0.46, 0.75, 5.1, 6.5, 7.5], "r²SCAN+rVV10": [-1.15, 0.46, 8.2, 9.0, 9.7], "optB88-vdW": [-0.42, 0.79, 4.6, 6.1, 7.2], "RPBE": [-0.56, 0.72, 5.3, 6.7, 7.7], "bonds_at_the_saddle": "C–C 1.89 Å", "log10_prefactor": 13.0}, {"step": "C2H2* + H* → CH2CH*", "times": "4", "rev-vdW-DF2": [0.77, 0.94, 2.6, 4.4, 5.7], "r²SCAN+rVV10": [0.94, 0.98, 2.2, 4.1, 5.4], "optB88-vdW": [0.68, 0.93, 2.7, 4.5, 5.8], "RPBE": [0.64, 0.89, 3.1, 4.8, 6.0], "bonds_at_the_saddle": "C–H 1.22 Å", "log10_prefactor": 12.7}, {"step": "CH2CH* + H* → C2H4*", "times": "13/2", "rev-vdW-DF2": [-0.03, 0.49, 7.9, 8.9, 9.5], "r²SCAN+rVV10": [-0.16, 0.5, 7.9, 8.8, 9.5], "optB88-vdW": [-0.08, 0.53, 7.5, 8.5, 9.2], "RPBE": [-0.15, 0.53, 7.4, 8.5, 9.2], "bonds_at_the_saddle": "C–H 1.67 Å", "log10_prefactor": 13.2}, {"step": "C2H4* → C2H4(g)", "times": "13/2", "rev-vdW-DF2": [1.15, 1.15, 4.5, 6.6, 8.0], "r²SCAN+rVV10": [1.33, 1.33, 2.7, 5.1, 6.7], "optB88-vdW": [1.04, 1.04, 5.7, 7.6, 8.9], "RPBE": [0.28, 0.28, 13.0, 13.1, 13.1], "log10_prefactor": 16.7}]}]}, "competing_reactions": {"fastest_steps_of_each_reactant_and_ligand": {"Co(Me-amd)2*": [{"step": "Co(Me-amd)2* → Co(CH3NC(CH3)NCH2)(Me-amd)* + H*", "values": "as above"}, {"step": "Co(Me-amd)2* → Co(Me-amd)* + Me-amd*", "rev-vdW-DF2": [0.13, 1.0, 4.1, 5.9, 7.2], "r²SCAN+rVV10": [-0.25, 0.67, 7.6, 8.8, 9.6], "optB88-vdW": [0.07, 0.94, 4.6, 6.4, 7.6], "RPBE": [-0.59, 0.7, 7.3, 8.5, 9.4], "bonds_at_the_saddle": "Co–N 2.70 Å", "log10_prefactor": 14.7}, {"step": "Co(Me-amd)2* + H* → Co(Me-amd)* + HMe-amd*", "rev-vdW-DF2": [0.54, 1.95, -5.2, -1.6, 0.9], "r²SCAN+rVV10": [0.25, 1.79, -3.4, -0.2, 2.1], "optB88-vdW": [0.5, 1.93, -4.9, -1.4, 1.1], "RPBE": [-0.04, 1.48, -0.2, 2.5, 4.4], "bonds_at_the_saddle": "Co–N 3.67 Å, N–H 1.38 Å", "log10_prefactor": 15.6}, {"step": "Co(Me-amd)2* → Co(Me-amd)2(g)", "rev-vdW-DF2": [3.46, 3.46, -11.6, -5.3, -0.8], "r²SCAN+rVV10": [3.56, 3.56, -12.6, -6.1, -1.6], "optB88-vdW": [3.42, 3.42, -11.2, -4.9, -0.5], "RPBE": [-0.11, 0.0, 13.0, 13.1, 13.1], "log10_prefactor": 25.2}], "chd*": [{"step": "chd* → cyclo[CH2CHCHCHCHCH]* + H*", "rev-vdW-DF2": [-0.52, 0.12, 12.6, 12.7, 12.7], "r²SCAN+rVV10": [-0.55, 0.08, 13.0, 13.0, 13.0], "optB88-vdW": [-0.48, 0.2, 11.8, 12.0, 12.2], "RPBE": [-0.37, 0.25, 11.3, 11.6, 11.8], "bonds_at_the_saddle": "C–H 1.39 Å", "log10_prefactor": 13.8}, {"step": "chd* → cyclo[CCHCH2CH2CHCH]* + H*", "values": "as above"}, {"step": "chd* → chd(g)", "rev-vdW-DF2": [1.77, 1.77, -1.0, 2.3, 4.5], "r²SCAN+rVV10": [1.9, 1.9, -2.4, 1.1, 3.6], "optB88-vdW": [1.6, 1.6, 0.7, 3.7, 5.8], "RPBE": [-0.02, 0.0, 13.0, 13.1, 13.1], "log10_prefactor": 17.8}], "Me-amd*": [{"step": "Me-amd* → CH3NC(CH3)NCH2* + H*", "values": "as above"}]}, "the_precursor_alone": {"about": "One dose and purge of the precursor on the clean face at 400 °C, in rev-vdW-DF2's simulation.", "gases_given_off_less_taken_up_per_nm2": {"H2(g)": 25, "HCN(g)": 14, "Co(Me-amd)2(g)": -3.5}, "left_on_each_nm2": {"C*": 14, "C2*": 0.052}, "one_of_its_routes": "Co(Me-amd)2(g) → Co(s) + 4 HCN(g) + 7 H2(g) + 4 C*", "steps": [{"step": "Co(Me-amd)2(g) → Co(Me-amd)2*", "values": "as above"}, {"step": "Co(Me-amd)2* → Co(CH3NC(CH3)NCH2)(Me-amd)* + H*", "values": "as above"}, {"step": "Co(CH3NC(CH3)NCH2)(Me-amd)* → Co(Me-amd)* + CH3NC(CH3)NCH2*", "values": "as above"}, {"step": "Co(Me-amd)* → Co* + Me-amd*", "values": "as above"}, {"step": "Me-amd* → CH3NC(CH3)NCH2* + H*", "values": "as above"}, {"step": "CH3NC(CH3)NCH2* → CH3NC(CH3)NCH* + H*", "times": "2", "values": "as above"}, {"step": "CH3NC(CH3)NCH* → CH3NC(CH3)NC* + H*", "times": "2", "values": "as above"}, {"step": "CH3NC(CH3)NC* → CH2NC(CH3)NC* + H*", "times": "2", "values": "as above"}, {"step": "CH2NC(CH3)NC* → CHNC(CH3)NC* + H*", "times": "2", "values": "as above"}, {"step": "CHNC(CH3)NC* → CNC(CH3)NC* + H*", "times": "2", "values": "as above"}, {"step": "CNC(CH3)NC* → CNC(CH2)NC* + H*", "times": "2", "values": "as above"}, {"step": "CNC(CH2)NC* → CH2CNC* + CN*", "times": "2", "values": "as above"}, {"step": "CH2CNC* → CH2C* + CN*", "times": "2", "values": "as above"}, {"step": "CH2C* → CHC* + H*", "times": "2", "values": "as above"}, {"step": "CHC* → CH* + C*", "times": "2", "rev-vdW-DF2": [0.49, 1.36, -1.0, 1.4, 3.2], "r²SCAN+rVV10": [1.23, 1.84, -6.2, -2.9, -0.5], "optB88-vdW": [0.47, 1.36, -1.1, 1.3, 3.1], "RPBE": [0.66, 1.48, -2.4, 0.3, 2.2], "bonds_at_the_saddle": "C–C 1.91 Å", "log10_prefactor": 13.3}, {"step": "CH* → C* + H*", "times": "2", "values": "as above"}, {"step": "CN* + H* → HCN*", "times": "4", "values": "as above"}, {"step": "HCN* → HCN(g)", "times": "4", "values": "as above"}, {"step": "2 H* → H2*, with no saddle by assumption", "times": "7", "note": "Many starts of H2* fell apart as they relaxed on the learned potential PET-MAD, so the simulation lets it split and rejoin with no saddle, beside any path that has one. DFT didn't test that.", "reaction_energy_eV": {"rev-vdW-DF2": 0.81, "r²SCAN+rVV10": 0.94, "optB88-vdW": 0.78, "RPBE": 0.78}}, {"step": "H2* → H2(g)", "times": "7", "rev-vdW-DF2": [0.29, 0.29, 11.6, 12.0, 12.3], "r²SCAN+rVV10": [0.34, 0.34, 11.0, 11.6, 11.9], "optB88-vdW": [0.22, 0.22, 12.4, 12.7, 12.9], "RPBE": [0.02, 0.02, 13.0, 13.1, 13.1], "log10_prefactor": 14.6}, {"step": "Co* → Co(s)", "values": "as above"}]}, "by_thermodynamics": {"about": "Each reactant's most favourable overall reaction by itself or with the film, whatever its rate, among the calculated solids and this network's gases, by rev-vdW-DF2's free energy at 300 °C.", "Co(Me-amd)2": {"reaction": "Co(Me-amd)2(g) → Co(s) + 7/2 C(s) + 2 N2(g) + 9/2 CH4(g)", "electronic energy, and free energy at 200, 300 and 400 °C with each gas at 1 bar, in eV": {"rev-vdW-DF2": [-3.82, -7.5, -8.17, -8.82], "r²SCAN+rVV10": [-3.8, -7.48, -8.15, -8.8], "optB88-vdW": [-3.9, -7.58, -8.25, -8.9], "RPBE": [-4.54, -8.22, -8.89, -9.55]}, "agreement": "The functionals agree on the sign at 300 °C, where they differ by up to 0.74 eV, or 9% of its mean size."}, "chd": {"reaction": "chd(g) → 4 C(s) + 2 CH4(g)", "electronic energy, and free energy at 200, 300 and 400 °C with each gas at 1 bar, in eV": {"rev-vdW-DF2": [-2.61, -3.19, -3.29, -3.38], "r²SCAN+rVV10": [-2.76, -3.33, -3.44, -3.53], "optB88-vdW": [-2.65, -3.22, -3.32, -3.42], "RPBE": [-2.14, -2.71, -2.81, -2.91]}, "agreement": "The functionals agree on the sign at 300 °C, where they differ by up to 0.63 eV, or 20% of its mean size."}}, "decomposition_in_the_gas": {"method": "Single points in Gaussian bases in our DFT code, on PBE0-D3(BJ) structures, for the single steps that a search with the learned potential OrbMol-v2 found likeliest. Saddles have transition-state theory's rates, and bonds that break without one a ceiling, from rejoining at every collision. The rates are for 10 Pa of the vapour in 100 Pa of N2, and are forward ones alone, so less is lost where the products rejoin. Surfaces, chains and routes of several steps aren't counted, and can be far faster. Against 5 measured rates of silanes' and aluminium alkyls' eliminations at high pressure, the rates were off by a mean factor of 18.1 in ωB97M-V, 19.8 in PBE0-D3(BJ) and 86.0 in r²SCAN-D4. As free-energy barriers, in ωB97M-V, 8 differences between them of over 0.2 eV (0.68 on average) were 29% off, and 100% had the right sign. So ωB97M-V missed our pass mark (tenfold, with differences under 50% off and 85% right in sign). No transition metal's rate was checked, nor the slowing at low pressure. These rates aren't in the simulation.", "Co(Me-amd)2": {"fastest_at_400_°C": "Co(Me-amd)2 → CoH(Me-amd) + CH3NC(CH3)NCH2", "log10 of a ceiling on the calculated channels' forward rate per second at 200, 300 and 400 °C": {"ωB97M-V": [-8.4, -3.3, 0.2], "PBE0-D3(BJ)": [-9.8, -4.4, -0.7], "r²SCAN-D4": [-8.3, -3.6, -0.1], "ωB97M(2)": [-9.2, -4.0, -0.3]}}, "chd": {"fastest_at_400_°C": "chd → cyclo[CH2CHCHCHCHCH] + H", "doubts": ["A molecule with a ring or a multiple bond often falls apart fastest by a shift of hydrogen, a retro-ene step or its ring's opening, which the total lacks."], "log10 of a ceiling on the calculated channels' forward rate per second at 200, 300 and 400 °C": {"ωB97M-V": [-17.9, -11.9, -7.6], "PBE0-D3(BJ)": [-15.8, -10.2, -6.2], "r²SCAN-D4": [-14.8, -9.3, -5.4], "ωB97M(2)": [-18.4, -12.3, -7.9], "CCSD(T)": [-18.5, -12.3, -8.0]}}}}, "simulated_growth": {"about": "Simulated every 25 °C. Growth is the metal's atoms a nm² in the last cycle, and counts from 0.15. It's unlimited, as in chemical vapour deposition, if it's over 30 or if a dose of the precursor by itself still deposits over a quarter as much after 200 to 1,900 s of it, on the shared steps, which lack any traps or routes that this cycle's add. That deposit may then still be changing, by tenfold or more. What one reactant deposits otherwise is named at about that share, and etching is a net loss of the metal. Such rates assume an endless supply of gas. Self-limited growth needn't be saturated, since the cycle may clear the residues that stop a reactant by itself. A window is where growth is self-limited, the metal's share of the deposit is within 9 at.% of the film's, the precursor doesn't go on depositing with its residues, and no foreign solid is named. One is named only if it's favoured at the end of every dose (in unlimited growth, of the precursor's), among the elements and the incomplete set of compounds, nearly all binary, that were calculated. The face also has to hold over one atom a nm² of each of its foreign elements, even if only in whole ligands, so a solid may be favoured within a window too. Of several, the one that gains most for each of its atoms is named, though another may be more stable. Where the cycles swing, and no solid passes that test in all of them, one that passes it in over half of them is named. All four functionals put every checked deposition from a halide, a carbonyl or RuO4 too far uphill, by about half of its enthalpy's mean size, so a lack of growth, or etching, may be false even where they agree.", "doubt": "The precursor's carbon has no sink in the model's main runs, so any that stays shuts the face, and limits the growth by assumption. A lack of deposition by the precursor alone, or a window's upper end, is therefore no sign that it's stable. In the other limit, if its carbon can also become graphite with no barrier, which may be too easy, the precursor alone first goes on depositing at 250 °C in rev-vdW-DF2. Only bare C atoms and chains become graphite, so any other fragments can jam the face, and delay that by over 100 K. Each functional takes free Co(Me-amd)2 at its own lowest spin, with 1 unpaired electron in rev-vdW-DF2, but 3 in r²SCAN+rVV10. On the face they all began from rev-vdW-DF2's spin, so one that favours another may bind it too weakly, by up to several tenths of an eV. Near or below the simulated amounts of C*, DFT's layers rebuild the face or react, so their saturation is unsure, and a real face may go on reacting.", "rev-vdW-DF2": {"outcomes": {"50 to 650 °C": "no growth of Co, with solid C favoured"}, "°C": [100, 150, 200, 250, 300, 350, 400], "Co in a cycle": [0, 0, 0, 0, 0, 0, 0], "Co from the precursor alone, with no sink for its carbon": [0, 0, 0, 0, 0, 0, 0], "Co from the precursor alone, if its residues can form solids, and its carbon graphite, with no barrier": [0, 0, 0, 0.4, 1.8, 12, 78], "where_the_layer_swings_from_cycle_to_cycle_so_that_the_last_ones'_mean_is_given": "475 to 650 °C", "C left in broken ligands by its first dose": [12, 12, 12, 11, 9.8, 14, 14], "at_400_°C_where_the_cycles_give_no_growth": {"left_on_each_nm2": {"C*": 6.0, "CCHCC*": 2.5}}}, "r²SCAN+rVV10": {"outcomes": {"50 °C": "self-limited growth", "75 to 125 °C": "self-limited growth, with solid C favoured", "150 to 175 °C": "no growth of Co, with solid C favoured", "200 to 225 °C": "no growth of Co", "250 °C": "no growth of Co, with solid C favoured", "275 to 525 °C": "self-limited growth, with solid C favoured", "550 to 650 °C": "no growth of Co, with solid C favoured"}, "°C": [100, 150, 200, 250, 300, 350, 400], "Co in a cycle": [1.3, 0, 0, 0.014, 0.71, 1.2, 1.9], "Co from the precursor alone, with no sink for its carbon": [0.0061, 0, 0, 0, 0, 0, 0], "Co from the precursor alone, if its residues can form solids, and its carbon graphite, with no barrier": [0.0061, 0, 0, 0.0067, 0.32, 2.2, 9.3], "still_changing_in_the_last_cycle": "125 °C", "earlier_cycles_that_did_grow_where_the_last_doesn't,_if_ten_or_more": {"150 °C": 20}, "C left in broken ligands by its first dose": [12, 12, 12, 12, 12, 8.2, 9.5]}, "optB88-vdW": {"outcomes": {"50 °C": "self-limited growth, with solid C favoured", "75 to 650 °C": "no growth of Co, with solid C favoured"}, "°C": [100, 150, 200, 250, 300, 350, 400], "Co in a cycle": [0, 0, 0, 0, 0, 0, 0], "Co from the precursor alone, with no sink for its carbon": [0, 0, 0, 0.02, 0, 0, 0], "Co from the precursor alone, if its residues can form solids, and its carbon graphite, with no barrier": [0, 0, 0, 0.052, 0.79, 2.6, 14], "still_changing_in_the_last_cycle": "50 °C", "earlier_cycles_that_did_grow_where_the_last_doesn't,_if_ten_or_more": {"75 °C": 19}, "C left in broken ligands by its first dose": [12, 12, 12, 12, 10, 11, 14]}, "RPBE": {"outcomes": {"50 to 275 °C": "no growth of Co", "300 to 650 °C": "no growth of Co, with solid C favoured"}, "°C": [100, 150, 200, 250, 300, 350, 400], "Co in a cycle": [0, 0, 0, 0, 0, 0, 0], "Co from the precursor alone, with no sink for its carbon": [0, 0, 0, 0, 0, 0, 0], "Co from the precursor alone, if its residues can form solids, and its carbon graphite, with no barrier": [0, 0, 0, 0, 0, 0, 0], "C left in broken ligands by its first dose": [0, 0, 0, 0, 0, 0, 0], "at_400_°C_where_the_cycles_give_no_growth": {"left_on_each_nm2": {"C2*": 1.1, "C*": 1.1}}}, "rev-vdW-DF2, if every adsorbate crowds every other": {"50 to 650 °C": "no growth of Co, with solid C favoured"}}, "one_simulated_cycle": {"about": "Cycle 100 of rev-vdW-DF2's simulation at 400 °C, on each nm². Only the largest amounts are given.", "doses": [{"dose": "Co(Me-amd)2", "gases_given_off_less_taken_up": {}, "left_after_its_purge": {"C*": 6.0, "CCHCC*": 2.5}}, {"dose": "chd", "gases_given_off_less_taken_up": {}, "left_after_its_purge": {"C*": 6.0, "CCHCC*": 2.5}}]}, "simulated_window_up_to_400_°C": {"rev-vdW-DF2": "none", "r²SCAN+rVV10": "50 °C", "optB88-vdW": "none", "RPBE": "none", "agreement": "The functionals disagree on whether there is one.", "rev-vdW-DF2, if every adsorbate crowds every other": "none", "rev-vdW-DF2, if the steps whose tops weren't found have no barrier": "none", "what the precursor's own deposition leaves of each window if its carbon can also become graphite with no barrier": {"r²SCAN+rVV10": "50 °C"}, "self-limited growth, without the window's other conditions": {"rev-vdW-DF2": "none", "r²SCAN+rVV10": "50 to 125 and 275 to 400 °C", "optB88-vdW": "50 °C", "RPBE": "none"}}}